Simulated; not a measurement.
{"formula": "Y2Zr2O7", "space_group": "Fd-3m", "property": "effective masses", "method": {"name": "r²SCAN without spin–orbit coupling or phonons, as the bare bands' conductivity masses, averaged over each edge's carriers at 300 K", "program": "The DFT code and BoltzTraP2 26.3.1", "known_error": "In our tests against HSE06 with spin–orbit coupling, r²SCAN's mean masses were 8% off for the electrons of 12 semiconductors and 13% off for the holes of nine, which were mostly too light."}, "notes": ["The distance to the next band is the least at one k-point, among the states within 0.1 eV of the edge.", "The remaining notes are on the crystal's structure and ground state.", "The gap in r²SCAN is typically 20 to 30% too narrow, by our tests."], "caution": "The crystal's structure or ground state is in some doubt; see the notes after the results.", "structure": {"origin_choice": 2, "cell": {"a": 10.492}, "sites": [["Y", "16c", 0, 0, 0], ["Zr", "16d", 0.5, 0.5, 0.5], ["O", "8a", 0.125, 0.125, 0.125], ["O", "48f", 0.4099, 0.125, 0.125]], "relaxed_in": "r²SCAN", "starting_structure": "a calculated one from the Materials Project"}, "values": {"electron_mass_mₑ": 0.82, "electron_density_of_states_mass_mₑ": 0.78, "effective_density_of_conduction_states_at_300_K_per_cm3": 1.7e+19, "conduction_bottom_at": "Γ", "distance_to_the_next_conduction_band_eV": 1.73, "hole_mass_mₑ": 1.5, "hole_density_of_states_mass_mₑ": 6.2, "effective_density_of_valence_states_at_300_K_per_cm3": 3.9e+20, "valence_top_at": "X", "distance_to_the_next_valence_band_eV": 0.0}, "ground_state": {"method": "r²SCAN", "program": "dft", "energy_above_hull_meV_per_atom": 55, "magnetic_order": "none"}, "notes_on_the_results": {"notes": ["Two bands meet at the valence top.", "The remaining notes are on the crystal's structure and ground state.", "Learned potentials relaxed some other structures of this formula and put them higher, and DFT didn't calculate them, so one may still be lower."]}, "run_times": {"this_property": ["r²SCAN single point with band energies, 3 runs (22 atoms, 3×3×3 k-mesh): from 4 s (bands at 1 k-point) to 14 s (bands at 35 k-points) on 4 vCPUs (AMD EPYC), summing to 27 s.", "r²SCAN single point with band energies, 4 runs (22 atoms, 3×3×3 k-mesh): from 11 s (bands at 88 k-points) to 26 s (bands at 320 k-points) on 16 vCPUs (AMD EPYC), summing to 79 s.", "BoltzTraP2, band interpolation and Boltzmann transport (22 atoms, 7 bands, 350 irreducible k-points): 12 s on 4 vCPUs (AMD EPYC).", "Together these used 24 vCPU-minutes."]}}